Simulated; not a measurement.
{"formula": "Tl2BiU3O12", "space_group": "R-3m", "property": "band gap", "method": {"name": "HSE06, without phonons or spin–orbit coupling, but for the values that name the coupling", "program": "dft", "known_error": "We have no test on such magnets, and in our tests on 44 magnetic insulators of 3d metals HSE06 missed the measured gap by 0.7 eV on average."}, "notes": ["The least direct gap is taken within one spin.", "That is with the moments along c, and is only an estimate, since a magnet's band edges may be other states in the two methods.", "Coordinates of k are in the reciprocal axes of the conventional cell.", "The remaining notes are on the crystal's structure and ground state.", "r²SCAN can choose the wrong magnetic order, or give one to a crystal that really has none."], "caution": "The crystal's structure or ground state is in some doubt; see the notes after the results.", "values": {"band_gap_eV": 0.73, "gap_type": "between opposite spins", "valence_top_at": "Γ", "conduction_bottom_at": "zone-boundary point k = (0, 0, 1.5)", "least_direct_gap_eV": 2.01, "least_direct_gap_at": "zone-boundary point k = (0, 0.5, 1)", "band_gap_with_spin_orbit_eV": 0.74, "sizes_of_the_largest_moments_within_atomic_spheres_μB": {"Bi": 0.12}}, "structure": {"cell": {"a": 8.037, "c": 19.278}, "sites": [["Tl", "6c", 0, 0, 0.3202], ["Bi", "3a", 0, 0, 0], ["U", "9d", 0.5, 0, 0.5], ["O", "18h", 0.1198, 0.8802, 0.1877], ["O", "18h", 0.1321, 0.8679, 0.9342]], "relaxed_in": "r²SCAN", "starting_structure": "a calculated one from the Alexandria database"}, "ground_state": {"method": "r²SCAN", "program": "dft", "energy_above_hull_meV_per_atom": 94, "band_gap_eV": 0.21, "band_gap_with_spin_orbit_eV": 0.22, "magnetic_order": "ferromagnetic", "kind_of_order_is_decided_in_this_method": false}, "notes_on_the_results": {"notes": ["The valence top is in the majority spin, and the conduction bottom in the other.", "The gap with spin–orbit coupling is HSE06's, plus the 0.01 eV that the coupling adds to the gap in r²SCAN on this structure.", "The coupling changes the ground state's gap by at most a third, and on average narrows its direct gaps by under a third of the least one, so the bands are taken not to be inverted by it.", "The remaining notes are on the crystal's structure and ground state.", "The magnetic order is undecided, since a rougher run with opposed spins, which are slight within the atomic spheres, ended near or below parallel spins and wasn't followed up."]}, "run_times": {"this_property": ["HSE06 single point with band energies, 2 runs (18 atoms, 3×3×3 k-mesh, spin-polarised): 3.2 min (bands at 5 k-points) and 6.3 min (bands at 6 k-points) on 16 vCPUs (Intel Xeon).", "PBEsol+U single point (18 atoms, 2×2×2 k-mesh, spin-polarised): 29 s on 4 vCPUs (Intel Xeon).", "HSE06 single point (18 atoms, 3×3×3 k-mesh, spin-polarised): 85 s on 16 vCPUs (Intel Xeon).", "Together these used 2.9 vCPU-hours."]}}